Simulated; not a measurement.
{"property": "adsorption energy beyond DFT", "adsorbate": "GaMe3", "adsorbate_name": "trimethylgallium", "adsorbate_formula": "C3H9Ga", "surface": "bare α-Al₂O₃(0001)", "series": ["Adsorption of compounds of Ga on bare α-Al₂O₃(0001), changing the ligands", "Adsorption of the compounds MMe3 on bare α-Al₂O₃(0001), changing the central atom M", "Adsorption of GaMe3 on bare oxides, changing the oxide", "Adsorption of GaMe3 on bare Al₂O₃, changing its form and face", "Adsorption of GaMe3 on α-Al₂O₃(0001), changing how the surface is ended"], "definition": "The energy of the slab with one adsorbate, less those of the relaxed clean slab and the free adsorbate, so that a negative one means binding. It has no zero-point, thermal or spin–orbit term.", "slab": "The slab was cut from the bulk crystal, with 4 Al–O₃–Al layers, of which the lowest is held. Its back is bare and relaxed. Its cell has 56 Al and 84 O, and one adsorbate on one side, which is 0.73 per nm².", "structures": "A value beyond DFT is from single points on r²SCAN+rVV10's lattice and structures, and not at its own minimum. The structure with the adsorbate is the lowest found in which it stays whole, from poses that learned potentials proposed. Its Ga is bonded to 1 O of the surface; 1 of its C is bonded to 1 Al of the surface.", "methods": {"RPA": "Exact exchange and the RPA's correlation on PBEsol's orbitals, with PAW, cutoffs of 570 eV for the orbitals and 200 eV for the response, and the DFT code's own corrections for that cutoff and for the mesh. It takes the whole slab, without spin, in a cell 22 Å high, with the Γ point, and the free adsorbate in a box. rSE adds renormalised single excitations.", "the functionals": "Plane-wave PAW DFT, with a dipole correction and Gaussian smearing of 0.01 eV, extrapolated to none. r²SCAN+rVV10 relaxed the slabs at a cutoff of 570 eV with the Γ point. rev-vdW-DF2, RPBE-D3, HSE06-D3 and ωB97M-V are self-consistent single points on those structures, at 510 eV (570 for ωB97M-V). D3 is the dftd3 library's, with zero damping for RPBE and Becke–Johnson damping for HSE06. The free adsorbate is in a box, at Γ, relaxed from a conformer that the learned potential OrbMol chose. The DFT code's cutoffs are the middle of a smooth edge, and its single points have its search for lower electronic states. The slab's runs have no spin, and that with the adsorbate was tested for a magnetic state."}, "known_errors": {"beyond DFT": "This sort of face and adsorbate is unchecked against measurements. Against 25 measured energies of small molecules on bare MgO, TiO₂ and ZnO, RPA+rSE erred by 0.15 eV (24%) on average, nearly all by binding too strongly, which met our marks; RPA erred by 0.09 eV (15%) on average, which met our marks; r²SCAN+rVV10 erred by 0.12 eV (20%) in the same cases. In 76 adsorptions on covalent faces, mostly weak ones (with a median of 0.4 eV), correcting a cluster to CCSD(T) moved RPA+rSE by 0.03 eV (6%) on average, and the RPA alone lay 0.09 eV (17%) from the result. In tests of convergence alone, a finer mesh or a higher response cutoff moved the RPA by 0.01 eV (1%) on average.", "the functionals": "Against 25 measured energies of small molecules on bare MgO, TiO₂ and ZnO, r²SCAN+rVV10 passed our check. It missed them by 0.12 eV on average (20% of their mean), always binding too strongly, and changes between like cases by 0.08 eV (23%). The other methods' errors in the energies were 9% in rev-vdW-DF2, 17% in RPBE-D3, 24% in HSE06-D3 and 19% in ωB97M-V. None of those adsorbates had Ga, so this case counts as unchecked. In 76 adsorptions of molecules on silicon and, less often, its oxide and nitride, mostly weak ones, the mean differences from our values corrected to CCSD(T) were 8% (0.05 eV) for r²SCAN+rVV10, 10% for rev-vdW-DF2, 12% for ωB97M-V, 15% for RPBE-D3 and 17% for HSE06-D3. In 70 random cases, two searches that were at least as thorough as this one differed by over 0.05 eV in five (by up to 1.2 eV, or about 50%), and in a sixth only one of them found a minimum with the molecule whole. So a lower structure is missed in a few per cent or more. In 25 cases, 1.3 to 2 times the area moved the energy by 0.02 eV on average (1%), and 0.19 at most. In 27 cases on nine crystalline faces, a slab half as thick again moved it by 0.01 eV on average (1%) and 0.08 at most, but on rutile TiO₂(110) the thickness moved it by up to 0.3 eV (12%)."}, "notes": ["In r²SCAN+rVV10 the search also met a lower product of a reaction, so the whole adsorbate is at best metastable."], "adsorption_energy_eV": {"RPA+rSE": -1.66, "RPA": -1.38, "r²SCAN+rVV10": -1.8, "rev-vdW-DF2": -1.49, "RPBE-D3": -1.41, "HSE06-D3": -1.85, "ωB97M-V": -1.76}, "agreement": "All the methods agree on the sign.", "parts_of_RPA+rSE_eV": {"without_correlation": 0.04, "RPA_correlation": -1.42, "single_excitations": -0.28}, "structure": {"about": "In Å, from the slab's nearest atom, with z along the outward normal.", "cell_ang": [[12.576, 0.0, 0.0], [-6.288, 10.891, 0.0], [0.0, 0.0, 28.0]], "adsorbate": ["Ga 0.62 0.35 1.87", "C 1.23 2.11 2.55", "H 2.23 2.29 2.13", "H 1.36 2.08 3.63", "H 0.53 2.90 2.30", "C -1.49 0.20 2.52", "H -1.07 0.50 3.48", "H -1.83 -0.83 2.61", "H -2.39 0.84 2.49", "C 1.67 -1.18 2.57", "H 1.26 -2.16 2.34", "H 2.76 -1.20 2.34", "H 1.70 -1.05 3.66"], "nearest_atoms_of_the_slab": ["O 0.00 0.00 0.00", "Al -1.65 0.51 0.45", "Al 2.87 -1.07 0.20", "Al 1.98 3.61 0.15", "O 0.70 2.55 -0.18", "O 1.59 -2.11 -0.16", "O 3.54 3.02 -0.10", "O 2.57 0.59 -0.10", "O -2.88 -0.54 -0.11", "O -1.87 2.12 -0.11", "O 4.44 -1.64 -0.08", "Al 1.09 1.04 -1.05", "O -0.93 4.56 -0.09", "O -0.96 -2.48 -0.09", "O -4.52 1.46 -0.08", "O 1.71 5.26 -0.08", "O 0.87 -4.75 -0.11", "Al -0.71 -4.15 -0.04", "Al 1.99 -3.65 -0.98", "Al 0.20 -1.58 -1.29", "Al -0.72 3.07 -1.26", "Al 3.78 1.53 -1.25", "O 3.50 -4.06 -0.09", "Al -2.49 -2.06 -0.96"]}, "run_times": ["the RPA on PBEsol's orbitals, in the DFT code, 2 runs (140 to 153 atoms): 62 to 66 s each on one H200.", "the RPA on PBEsol's orbitals, for the free adsorbate, in the DFT code (13 atoms): 46 s on one H100."]}